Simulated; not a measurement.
{"formula": "MgV4O10", "space_group": "P-1", "property": "infrared spectrum", "method": {"name": "r²SCAN+U (U = 1 eV on V), from the harmonic vibrations at Γ and the Born charges, with those charges from Berry phases, and with the electronic permittivity in HSE06", "program": "dft", "known_error": "In our tests of r²SCAN on 200 measured infrared and Raman lines of 41 crystals, half of the frequencies were within 1.6% and nine in ten within 7%, soft ones worst, but no intensity was compared with a measurement; none of those tests was on a magnet."}, "notes": ["In our tests HSE06's electronic permittivity was 5% below the measured one in MnO, and 7 to 25% below PBEsol+U's in four oxides.", "By symmetry, the optical modes are 21Ag, seen in Raman spectra alone; and 21Au, seen in infrared spectra alone.", "Only a few kinds of bond are examined in naming a mode's motion, so it may also stretch others.", "The lines are at their harmonic, transverse frequencies. Stability away from Γ wasn't calculated. Intensities are areas, averaged over directions and for a mole of the formula as it's written. A relative one has the largest as 100, and is null where symmetry forbids the line. Only the main shares of the kinetic energy are given.", "The remaining notes are on the crystal's structure and ground state.", "r²SCAN+U can choose the wrong magnetic order, or give one to a crystal that really has none.", "A U can give moments to a compound with one d electron that really has none, as it does the metal SrVO₃, and VO₂, whose ions really pair."], "caution": "The crystal's structure or ground state is in some doubt; see the notes after the results.", "structure": {"cell": {"a": 4.946, "b": 5.268, "c": 7.766, "alpha": 101.8, "beta": 108.23, "gamma": 99.89}, "sites": [["Mg", "1a", 0, 0, 0], ["V", "2i", 0.1553, 0.5965, 0.2072], ["V", "2i", 0.3328, 0.7756, 0.6814], ["O", "2i", 0.057, 0.7481, 0.7789], ["O", "2i", 0.1462, 0.354, 0.9536], ["O", "2i", 0.1866, 0.7742, 0.4499], ["O", "2i", 0.388, 0.9419, 0.1872], ["O", "2i", 0.4772, 0.5123, 0.6943]], "relaxed_in": "r²SCAN+U (U = 1 eV on V)", "starting_structure": "a calculated one from the Materials Project"}, "values": {"infrared_active_lines": 21, "strongest_line_cm-1": 694, "its_intensity_km_per_mol": 5071, "total_intensity_km_per_mol": 21792, "highest_polar_longitudinal_frequency_cm-1": 1006, "lines": [{"frequency_cm-1": 104, "symmetry": "Ag", "relative_intensity": null, "raman_active": true, "kinetic_energy": "O 60%, V 40%"}, {"frequency_cm-1": 133, "symmetry": "Ag", "relative_intensity": null, "raman_active": true, "kinetic_energy": "V 51%, O 49%"}, {"frequency_cm-1": 155, "symmetry": "Au", "relative_intensity": 15, "raman_active": false, "kinetic_energy": "O 51%, V 36%"}, {"frequency_cm-1": 170, "symmetry": "Ag", "relative_intensity": null, "raman_active": true, "kinetic_energy": "O 77%, V 23%"}, {"frequency_cm-1": 185, "symmetry": "Ag", "relative_intensity": null, "raman_active": true, "kinetic_energy": "O 51%, V 49%"}, {"frequency_cm-1": 205, "symmetry": "Au", "relative_intensity": 8, "raman_active": false, "kinetic_energy": "O 48%, Mg 33%, V 19%"}, {"frequency_cm-1": 216, "symmetry": "Au", "relative_intensity": 11, "raman_active": false, "kinetic_energy": "O 46%, V 42%"}, {"frequency_cm-1": 229, "symmetry": "Ag", "relative_intensity": null, "raman_active": true, "kinetic_energy": "V 65%, O 35%"}, {"frequency_cm-1": 230, "symmetry": "Au", "relative_intensity": 8, "raman_active": false, "kinetic_energy": "O 74%, Mg 17%"}, {"frequency_cm-1": 259, "symmetry": "Au", "relative_intensity": 3, "raman_active": false, "kinetic_energy": "O 88%"}, {"frequency_cm-1": 263, "symmetry": "Ag", "relative_intensity": null, "raman_active": true, "kinetic_energy": "V 56%, O 44%"}, {"frequency_cm-1": 286, "symmetry": "Au", "relative_intensity": 9, "raman_active": false, "kinetic_energy": "O 83%"}, {"frequency_cm-1": 289, "symmetry": "Ag", "relative_intensity": null, "raman_active": true, "kinetic_energy": "O 58%, V 42%"}, {"frequency_cm-1": 294, "symmetry": "Au", "relative_intensity": 4, "raman_active": false, "kinetic_energy": "Mg 53%, O 27%, V 20%"}, {"frequency_cm-1": 301, "symmetry": "Ag", "relative_intensity": null, "raman_active": true, "kinetic_energy": "O 65%, V 35%"}, {"frequency_cm-1": 327, "symmetry": "Ag", "relative_intensity": null, "raman_active": true, "kinetic_energy": "O 77%, V 23%"}, {"frequency_cm-1": 332, "symmetry": "Au", "relative_intensity": 5, "raman_active": false, "kinetic_energy": "O 53%, V 26%, Mg 21%"}, {"frequency_cm-1": 340, "symmetry": "Au", "relative_intensity": 25, "raman_active": false, "kinetic_energy": "O 56%, V 30%"}, {"frequency_cm-1": 353, "symmetry": "Ag", "relative_intensity": null, "raman_active": true, "kinetic_energy": "O 86%"}, {"frequency_cm-1": 358, "symmetry": "Au", "relative_intensity": 4, "raman_active": false, "kinetic_energy": "O 66%, Mg 23%"}, {"frequency_cm-1": 363, "symmetry": "Au", "relative_intensity": 18, "raman_active": false, "kinetic_energy": "O 41%, V 32%, Mg 27%"}, {"frequency_cm-1": 375, "symmetry": "Au", "relative_intensity": 30, "raman_active": false, "kinetic_energy": "O 68%, V 30%"}, {"frequency_cm-1": 379, "symmetry": "Ag", "relative_intensity": null, "raman_active": true, "kinetic_energy": "O 92%"}, {"frequency_cm-1": 397, "symmetry": "Ag", "relative_intensity": null, "raman_active": true, "kinetic_energy": "O 87%"}, {"frequency_cm-1": 410, "symmetry": "Ag", "relative_intensity": null, "raman_active": true, "kinetic_energy": "O 89%"}, {"frequency_cm-1": 415, "symmetry": "Au", "relative_intensity": 15, "raman_active": false, "kinetic_energy": "O 83%, V 16%"}, {"frequency_cm-1": 426, "symmetry": "Ag", "relative_intensity": null, "raman_active": true, "kinetic_energy": "O 91%"}, {"frequency_cm-1": 450, "symmetry": "Au", "relative_intensity": 10, "raman_active": false, "kinetic_energy": "O 77%, V 18%", "motion": "stretches V–O"}, {"frequency_cm-1": 460, "symmetry": "Au", "relative_intensity": 7, "raman_active": false, "kinetic_energy": "O 73%, V 16%"}, {"frequency_cm-1": 460, "symmetry": "Ag", "relative_intensity": null, "raman_active": true, "kinetic_energy": "O 90%", "motion": "stretches V–O"}, {"frequency_cm-1": 496, "symmetry": "Ag", "relative_intensity": null, "raman_active": true, "kinetic_energy": "O 75%, V 25%"}, {"frequency_cm-1": 503, "symmetry": "Au", "relative_intensity": 6, "raman_active": false, "kinetic_energy": "O 59%, Mg 35%"}, {"frequency_cm-1": 694, "symmetry": "Au", "relative_intensity": 100, "raman_active": false, "kinetic_energy": "O 73%, V 26%", "motion": "stretches V–O"}, {"frequency_cm-1": 717, "symmetry": "Ag", "relative_intensity": null, "raman_active": true, "kinetic_energy": "O 71%, V 29%", "motion": "stretches V–O"}, {"frequency_cm-1": 734, "symmetry": "Au", "relative_intensity": 64, "raman_active": false, "kinetic_energy": "O 70%, V 30%", "motion": "stretches V–O"}, {"frequency_cm-1": 757, "symmetry": "Ag", "relative_intensity": null, "raman_active": true, "kinetic_energy": "O 70%, V 30%", "motion": "stretches V–O"}, {"frequency_cm-1": 768, "symmetry": "Ag", "relative_intensity": null, "raman_active": true, "kinetic_energy": "O 71%, V 29%", "motion": "stretches V–O"}, {"frequency_cm-1": 795, "symmetry": "Au", "relative_intensity": 59, "raman_active": false, "kinetic_energy": "O 68%, V 32%", "motion": "stretches V–O"}, {"frequency_cm-1": 822, "symmetry": "Ag", "relative_intensity": null, "raman_active": true, "kinetic_energy": "O 67%, V 33%", "motion": "stretches V–O"}, {"frequency_cm-1": 881, "symmetry": "Au", "relative_intensity": 15, "raman_active": false, "kinetic_energy": "O 91%", "motion": "stretches V–O"}, {"frequency_cm-1": 906, "symmetry": "Ag", "relative_intensity": null, "raman_active": true, "kinetic_energy": "O 96%", "motion": "stretches V–O"}, {"frequency_cm-1": 916, "symmetry": "Au", "relative_intensity": 13, "raman_active": false, "kinetic_energy": "O 81%, V 19%", "motion": "stretches V–O"}]}, "ground_state": {"method": "r²SCAN+U", "program": "dft", "energy_above_hull_meV_per_atom": 20, "magnetic_order": "ferromagnetic", "kind_of_order_is_decided_in_this_method": false}, "notes_on_the_results": {"notes": ["The Born charges, as means over directions and each element's atoms, are 2.40 for Mg, 4.98 for V and −2.23 for O. A line's dipole needn't follow from the mean Born charges, since their principal values run from 1.77 to 2.90 for Mg, from 3.68 to 7.32 for V and from −5.21 to −0.67 for O.", "The remaining notes are on the crystal's structure and ground state.", "Learned potentials relaxed some other structures of this formula and put them higher, and DFT didn't calculate them, so one may still be lower.", "The magnetic order is undecided, since the lowest states are too close to rank with confidence.", "The gap depends on the order: in r²SCAN+U and on the same k-points, another state, with opposed spins and no net moment, has a gap that is 0.22 eV wider."]}, "run_times": {"this_property": ["r²SCAN+U finite-difference Γ-point phonons with their ground state (15 atoms, 140 k-points, spin-polarised): 27 min on 16 vCPUs (AMD EPYC).", "r²SCAN+U single point with Berry-phase polarisation, 46 runs (15 atoms, 280 k-points, spin-polarised): 1.7 to 2.7 min each on 16 vCPUs (AMD EPYC), summing to 98 min.", "HSE06 single point (15 atoms, 60 k-points, spin-polarised): 4.8 min on 16 vCPUs (AMD EPYC).", "HSE06 DFPT permittivity and Born charges with their ground state (15 atoms, 60 k-points, 144-point k-mesh for the field's response in a reduced basis, 18-point k-mesh for the exact exchange in that response, spin-polarised): 67 min on 32 vCPUs (AMD EPYC).", "Together these used 71 vCPU-hours."]}}